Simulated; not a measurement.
{"material": "amorphous Sc₀.₈Ho₀.₂O₁.₀₉N₀.₂₇ on monolayer WSe₂", "family": "amorphous insulators on monolayer channels", "design": {"channel": "WSe2", "host": "Sc", "guest": "Ho", "share": 0.2, "nitrogen": 0.2}, "what": "one periodic stack of amorphous Sc₀.₈Ho₀.₂O₁.₀₉N₀.₂₇ and monolayer WSe₂, with two interfaces", "formula": "Ho11Sc43W12H8N16O61Se24", "method": "A stack is periodic, with one perfect trigonal prismatic sheet of 12 formula units between the two faces of a film of the insulator. The film was melted and quenched alone by the learned potential PET-MAD, with every mass set to 25 u, and four hydrogens on each face, which extra anions balance (two H₂O in an oxide). Restraints kept it within 21 Å, the anions apart, and each hydrogen on an anion near its face. That potential, with D3's dispersion, laid the sheet on the film and set the stack's height. Then r²SCAN+rVV10 relaxed its atoms for up to about eight steps at Γ, and r²SCAN at one other k-point lined up the sheet and the film's middle by the potentials at their atoms. The insulator's edges are medians over 6 cells of the glass alone, which PET-MAD quenched and r²SCAN relaxed. They are from PBE0 with 1/ε∞ of exact exchange, in one snapshot of PET-MAD's zero-point and 300 K vibrations. The sheet is cut from the 2H crystal, as r²SCAN+rVV10 relaxes that. Its edges are the free sheet's in HSE06, each moved as spin–orbit coupling moves r²SCAN's. The code is our DFT code, but for the crystal, the spin–orbit shifts and the glass's ε∞, which are VASP's.", "check_against_measurements": {"summary": "This method failed its check, against 20 barriers for holes by photoemission on MoS₂ and WS₂ of one or more layers. A change of insulator was 1.31 eV off (root mean square), where 0.5 was allowed and predicting no change gives 1.28. The values were 1.0 eV off, and the worst, one each of TiO₂ and ZnO, 2.5 eV. Three changes of channel on silica were 0.95 eV off, against 0.57. Six conduction edges by internal photoemission were from 0.4 eV too low to 1.4 eV too high. These figures are from before hydrogen was tethered to the anions in the melt. The channel's gap, which the barrier for electrons subtracts, is unchecked, as are the density, the permittivity and the bonds.", "properties": {}}, "known_limit": "Where our DFT code holds a lanthanide's 4f shell in the core, it uses pslibrary's PAW files with an added f projector. That projector was set by agreement with VASP, so a repeat in VASP isn't wholly independent.", "caveats": ["The barriers rest on the dipoles of the film's faces, which the potential and the assumed amount of hydrogen set, and the standard errors leave that out. The potential feels no long-range field, and nothing keeps a film unpolarised. So a stack's barriers are for the film's middle, between faces whose own can differ by 2 eV. An insulator that is grown on a sheet may meet it quite differently, and its screening of the sheet's gap isn't included.", "A stack has a gap if r²SCAN gives it over 0.3 eV at its one k-point. The others are averaged in, and the mean is unsound if they are the majority.", "The learned potential treated Ho as Y. DFT has Ho with its 4f shell in the core, so the edges leave out any 4f levels.", "By our own rule, a cell is partly crystallised if its cations' strongest Bragg peak is over half a perfect crystal's. Glassy ones have 0.15 to 0.4 of it, and some lie between.", "The hybrid's gaps of these glasses can miss those of real films by about 2 eV either way. Silica's is 9.9 eV against a measured 8.9 (Afanas'ev and Stesmans, 2000).", "The quick quench leaves defects in some films, such as molecules of water, or silicon with under four anions."], "this_stack": {"electron_barrier_ev": 2.003, "hole_barrier_ev": 0.68, "r2scan_gap_at_one_k_point_ev": 1.466}, "mean_of_all_stacks": {"electron_barrier_ev": 2.282, "hole_barrier_ev": 0.401, "percent_with_a_gap": 100.0}, "partly_crystallised": false, "strongest_bragg_peak_of_the_cations": 0.232, "closest_pair_across_without_hydrogen": {"atoms": "Se–O", "angstrom": 3.13}, "hydrogens_on_no_anion": 0, "oxygens_with_two_or_more_hydrogens": 1, "quench_ps": 14.4, "structure_from_learned_potential": {"lattice_angstrom": [[11.424, 0.0, 0.0], [-5.712, 9.894, 0.0], [0.0, 0.0, 26.852]], "sites_fractional": [["W", 0.1575, 0.6657, 0.0654], ["Se", 0.8249, 0.3323, 0.0034], ["Se", 0.8246, 0.333, 0.1273], ["W", 0.3253, 0.9999, 0.0649], ["Se", 0.9915, 0.6652, 0.0029], ["Se", 0.9901, 0.6659, 0.1269], ["W", 0.158, 0.1672, 0.0645], ["Se", 0.8243, 0.833, 0.003], ["Se", 0.825, 0.8334, 0.1259], ["W", 0.3244, 0.4995, 0.0652], ["Se", 0.991, 0.1668, 0.003], ["Se", 0.9917, 0.1663, 0.1269], ["W", 0.4915, 0.8329, 0.0655], ["Se", 0.1579, 0.4995, 0.0034], ["Se", 0.158, 0.4995, 0.1275], ["W", 0.4899, 0.3325, 0.0649], ["Se", 0.1591, 0.9999, 0.0025], ["Se", 0.157, 0.9989, 0.1253], ["W", 0.6569, 0.6655, 0.0647], ["Se", 0.3247, 0.3335, 0.0025], ["Se", 0.3237, 0.3322, 0.127], ["W", 0.8243, 0.0006, 0.0649], ["Se", 0.4908, 0.6663, 0.0031], ["Se", 0.4916, 0.6659, 0.1273], ["W", 0.658, 0.1663, 0.0655], ["Se", 0.3248, 0.8322, 0.0036], ["Se", 0.3246, 0.8336, 0.1271], ["W", 0.8246, 0.499, 0.0649], ["Se", 0.4924, 0.1672, 0.0035], ["Se", 0.4902, 0.1661, 0.1271], ["W", 0.9912, 0.8319, 0.0643], ["Se", 0.6578, 0.4992, 0.003], ["Se", 0.6566, 0.4978, 0.126], ["W", 0.9916, 0.3331, 0.0654], ["Se", 0.6573, 0.9997, 0.0034], ["Se", 0.6581, 0.9998, 0.1273], ["O", 0.1259, 0.032, 0.4275], ["O", 0.0652, 0.4468, 0.7029], ["O", 0.9851, 0.1857, 0.4274], ["Sc", 0.2718, 0.4906, 0.6421], ["O", 0.1785, 0.3018, 0.7706], ["Ho", 0.8054, 0.9285, 0.3371], ["Sc", 0.6753, 0.6136, 0.376], ["O", 0.2321, 0.1536, 0.5168], ["Sc", 0.554, 0.7889, 0.433], ["Sc", 0.7967, 0.6736, 0.7009], ["Sc", 0.2652, 0.5414, 0.4139], ["O", 0.3888, 0.2687, 0.4288], ["N", 0.5721, 0.1535, 0.7895], ["O", 0.0789, 0.317, 0.6245], ["N", 0.3775, 0.7493, 0.3931], ["O", 0.49, 0.6522, 0.8096], ["Sc", 0.1252, 0.9908, 0.6386], ["O", 0.4473, 0.3359, 0.7849], ["Sc", 0.272, 0.1904, 0.7416], ["Sc", 0.3325, 0.9978, 0.2795], ["O", 0.0001, 0.4352, 0.5387], ["Sc", 0.8957, 0.4795, 0.3909], ["O", 0.2951, 0.3442, 0.6872], ["O", 0.0179, 0.0745, 0.6001], ["Sc", 0.796, 0.7351, 0.4782], ["O", 0.402, 0.0281, 0.8957], ["Sc", 0.6018, 0.3245, 0.7481], ["Sc", 0.1111, 0.9437, 0.5051], ["O", 0.0152, 0.9235, 0.3219], ["O", 0.9816, 0.7443, 0.4647], ["O", 0.982, 0.6634, 0.3507], ["N", 0.0915, 0.8747, 0.576], ["O", 0.8253, 0.5114, 0.5452], ["O", 0.7436, 0.9857, 0.7728], ["Sc", 0.438, 0.3405, 0.638], ["N", 0.3352, 0.8236, 0.3007], ["O", 0.0654, 0.6625, 0.7558], ["O", 0.8891, 0.8036, 0.7607], ["O", 0.3662, 0.8342, 0.7559], ["O", 0.6631, 0.817, 0.4968], ["Sc", 0.6012, 0.3724, 0.4451], ["Sc", 0.187, 0.2464, 0.5712], ["Ho", 0.223, 0.6838, 0.7036], ["Sc", 0.5135, 0.9389, 0.3424], ["O", 0.6133, 0.5284, 0.665], ["Sc", 0.3891, 0.3586, 0.3595], ["Sc", 0.8678, 0.9486, 0.7261], ["Sc", 0.8376, 0.005, 0.4559], ["Sc", 0.1956, 0.714, 0.3517], ["O", 0.8544, 0.3169, 0.352], ["O", 0.913, 0.8439, 0.6587], ["O", 0.7886, 0.1484, 0.4974], ["Sc", 0.6491, 0.249, 0.3401], ["O", 0.2122, 0.863, 0.3988], ["N", 0.7892, 0.2482, 0.6055], ["Sc", 0.7295, 0.1319, 0.7374], ["Ho", 0.4079, 0.151, 0.8397], ["N", 0.6554, 0.4189, 0.3688], ["Sc", 0.9845, 0.5844, 0.4979], ["Sc", 0.0415, 0.3089, 0.3552], ["N", 0.1884, 0.6046, 0.614], ["O", 0.5761, 0.0234, 0.6936], ["O", 0.2941, 0.1627, 0.6099], ["Sc", 0.4067, 0.0109, 0.7315], ["Sc", 0.3226, 0.0719, 0.4094], ["O", 0.2825, 0.3365, 0.3007], ["N", 0.0725, 0.5111, 0.4331], ["Sc", 0.4081, 0.1338, 0.5438], ["Ho", 0.5776, 0.7051, 0.6381], ["O", 0.6889, 0.7861, 0.7055], ["Sc", 0.0168, 0.8483, 0.3942], ["Sc", 0.751, 0.3072, 0.5372], ["Sc", 0.9773, 0.3233, 0.4739], ["O", 0.1381, 0.8255, 0.2415], ["O", 0.9246, 0.9342, 0.5087], ["O", 0.3094, 0.9858, 0.4857], ["Sc", 0.5941, 0.1583, 0.6347], ["O", 0.8858, 0.1319, 0.695], ["O", 0.2411, 0.0937, 0.2395], ["O", 0.7482, 0.714, 0.311], ["O", 0.1919, 0.7045, 0.5168], ["Sc", 0.6234, 0.0882, 0.4509], ["O", 0.461, 0.209, 0.6959], ["Sc", 0.8769, 0.1325, 0.6188], ["Ho", 0.252, 0.8212, 0.5906], ["O", 0.5955, 0.8436, 0.3086], ["Ho", 0.3755, 0.479, 0.7592], ["Sc", 0.3029, 0.8154, 0.4581], ["O", 0.5255, 0.115, 0.3936], ["N", 0.368, 0.4452, 0.587], ["N", 0.3971, 0.6318, 0.6981], ["N", 0.815, 0.8195, 0.4085], ["O", 0.2266, 0.8873, 0.6789], ["O", 0.4793, 0.5677, 0.3662], ["O", 0.7593, 0.5263, 0.7608], ["O", 0.7112, 0.6747, 0.5754], ["Sc", 0.1586, 0.138, 0.2986], ["O", 0.5789, 0.3154, 0.5947], ["Sc", 0.2164, 0.5439, 0.5381], ["N", 0.8892, 0.5592, 0.6593], ["Sc", 0.9847, 0.4487, 0.62], ["O", 0.3072, 0.1205, 0.3367], ["N", 0.6845, 0.9805, 0.403], ["Sc", 0.5809, 0.9144, 0.5519], ["Ho", 0.4027, 0.6513, 0.3084], ["Ho", 0.5153, 0.5877, 0.5253], ["O", 0.9856, 0.1459, 0.3165], ["O", 0.5348, 0.0982, 0.2941], ["O", 0.1852, 0.5268, 0.337], ["O", 0.4632, 0.7315, 0.5749], ["Ho", 0.9429, 0.7398, 0.2814], ["O", 0.2243, 0.352, 0.3954], ["O", 0.4988, 0.9074, 0.4803], ["Sc", 0.0815, 0.2747, 0.7059], ["N", 0.6274, 0.5574, 0.459], ["O", 0.7545, 0.3094, 0.7173], ["O", 0.7332, 0.9336, 0.6012], ["O", 0.812, 0.3978, 0.4583], ["O", 0.3645, 0.6038, 0.4803], ["Ho", 0.0954, 0.862, 0.7515], ["Sc", 0.8806, 0.8735, 0.5835], ["O", 0.7593, 0.6503, 0.2257], ["N", 0.4713, 0.0147, 0.5824], ["N", 0.2759, 0.0408, 0.7802], ["Sc", 0.7401, 0.5197, 0.6073], ["Sc", 0.1857, 0.2234, 0.4533], ["O", 0.089, 0.0606, 0.7122], ["Ho", 0.5433, 0.8137, 0.7528], ["Sc", 0.9179, 0.4935, 0.7253], ["O", 0.5722, 0.2199, 0.4969], ["O", 0.1476, 0.3351, 0.5071], ["H", 0.1982, 0.0502, 0.2085], ["H", 0.7501, 0.6966, 0.197], ["H", 0.7212, 0.6714, 0.2575], ["H", 0.1758, 0.7698, 0.232], ["H", 0.6068, 0.1207, 0.8185], ["H", 0.521, 0.6703, 0.8434], ["H", 0.7844, 0.5892, 0.7881], ["H", 0.3953, 0.9704, 0.9227]]}, "structure_after_r2scan": {"lattice_angstrom": [[11.424, 0.0, 0.0], [-5.712, 9.894, 0.0], [0.0, 0.0, 26.852]], "sites_fractional": [["W", 0.0965, 0.6133, 0.0714], ["Se", 0.7627, 0.2788, 0.0093], ["Se", 0.7637, 0.2804, 0.134], ["W", 0.2633, 0.9467, 0.0718], ["Se", 0.9302, 0.6124, 0.0088], ["Se", 0.9296, 0.6128, 0.1333], ["W", 0.0963, 0.1131, 0.0711], ["Se", 0.7627, 0.7798, 0.0091], ["Se", 0.7641, 0.7804, 0.1332], ["W", 0.2635, 0.4463, 0.0717], ["Se", 0.9295, 0.1133, 0.0091], ["Se", 0.9302, 0.1132, 0.1337], ["W", 0.4305, 0.78, 0.0717], ["Se", 0.0968, 0.4464, 0.0095], ["Se", 0.0966, 0.4467, 0.1338], ["W", 0.4287, 0.2787, 0.0719], ["Se", 0.0975, 0.9466, 0.0088], ["Se", 0.0946, 0.9459, 0.1327], ["W", 0.5962, 0.6129, 0.0714], ["Se", 0.2636, 0.2798, 0.0092], ["Se", 0.262, 0.2788, 0.134], ["W", 0.7633, 0.947, 0.0714], ["Se", 0.4298, 0.6131, 0.0094], ["Se", 0.4302, 0.613, 0.134], ["W", 0.5966, 0.1132, 0.072], ["Se", 0.2639, 0.7805, 0.0094], ["Se", 0.2635, 0.7796, 0.1337], ["W", 0.7635, 0.446, 0.0712], ["Se", 0.4302, 0.1134, 0.0101], ["Se", 0.4296, 0.1125, 0.1345], ["W", 0.93, 0.7791, 0.0708], ["Se", 0.5955, 0.4453, 0.0094], ["Se", 0.596, 0.4452, 0.1331], ["W", 0.9298, 0.2796, 0.0716], ["Se", 0.5964, 0.947, 0.0094], ["Se", 0.597, 0.9465, 0.1341], ["O", 0.1457, 0.0498, 0.4245], ["O", 0.0825, 0.4627, 0.7008], ["O", 0.0033, 0.1892, 0.4404], ["Sc", 0.2869, 0.504, 0.643], ["O", 0.1963, 0.3169, 0.7688], ["Ho", 0.8171, 0.9405, 0.3383], ["Sc", 0.685, 0.6223, 0.3765], ["O", 0.2482, 0.172, 0.5148], ["Sc", 0.5693, 0.8147, 0.4333], ["Sc", 0.8132, 0.6901, 0.6953], ["Sc", 0.2735, 0.5612, 0.4117], ["O", 0.4029, 0.2909, 0.4225], ["N", 0.5871, 0.168, 0.7887], ["O", 0.0968, 0.3305, 0.6237], ["N", 0.4011, 0.7708, 0.3866], ["O", 0.5129, 0.6689, 0.8055], ["Sc", 0.146, 0.0083, 0.6349], ["O", 0.4624, 0.3493, 0.7834], ["Sc", 0.2883, 0.2053, 0.739], ["Sc", 0.3828, 0.0553, 0.2775], ["O", 0.0185, 0.4541, 0.5393], ["Sc", 0.9251, 0.4973, 0.3913], ["O", 0.3162, 0.362, 0.6865], ["O", 0.0361, 0.0905, 0.5967], ["Sc", 0.8129, 0.7397, 0.4787], ["O", 0.4036, 0.0473, 0.8963], ["Sc", 0.6189, 0.3389, 0.7471], ["Sc", 0.1307, 0.9617, 0.5041], ["O", 0.0192, 0.9222, 0.3213], ["O", 0.0045, 0.7616, 0.4642], ["O", 0.0084, 0.6814, 0.3515], ["N", 0.1247, 0.8942, 0.5739], ["O", 0.8332, 0.5236, 0.5343], ["O", 0.7593, 0.9964, 0.7704], ["Sc", 0.4595, 0.3619, 0.6365], ["N", 0.356, 0.8743, 0.2969], ["O", 0.0791, 0.6787, 0.7517], ["O", 0.9032, 0.8166, 0.7565], ["O", 0.3848, 0.8474, 0.7538], ["O", 0.6786, 0.8284, 0.495], ["Sc", 0.6131, 0.3807, 0.4413], ["Sc", 0.2069, 0.2671, 0.5698], ["Ho", 0.2395, 0.698, 0.7026], ["Sc", 0.539, 0.9714, 0.3426], ["O", 0.6326, 0.5485, 0.6589], ["Sc", 0.3732, 0.3589, 0.3538], ["Sc", 0.8828, 0.9634, 0.7232], ["Sc", 0.8515, 0.0119, 0.4603], ["Sc", 0.2215, 0.7479, 0.3461], ["O", 0.9034, 0.3565, 0.3432], ["O", 0.9385, 0.86, 0.6552], ["O", 0.7931, 0.1399, 0.5053], ["Sc", 0.6968, 0.2811, 0.3401], ["O", 0.2352, 0.8845, 0.3973], ["N", 0.8093, 0.2683, 0.6052], ["Sc", 0.7454, 0.1453, 0.7374], ["Ho", 0.4215, 0.1657, 0.8358], ["N", 0.7099, 0.452, 0.3704], ["Sc", 0.0221, 0.6161, 0.5019], ["Sc", 0.0863, 0.3396, 0.3335], ["N", 0.2104, 0.6225, 0.6142], ["O", 0.5935, 0.0387, 0.693], ["O", 0.3134, 0.1848, 0.6079], ["Sc", 0.4219, 0.0225, 0.729], ["Sc", 0.3419, 0.0914, 0.4077], ["O", 0.2424, 0.3258, 0.2982], ["N", 0.0938, 0.5415, 0.4386], ["Sc", 0.4255, 0.1502, 0.5435], ["Ho", 0.5868, 0.7169, 0.6336], ["O", 0.7074, 0.8049, 0.6984], ["Sc", 0.0334, 0.8616, 0.3942], ["Sc", 0.7658, 0.3178, 0.536], ["Sc", 0.996, 0.3401, 0.4747], ["O", 0.0936, 0.7934, 0.2309], ["O", 0.9391, 0.9373, 0.5091], ["O", 0.3295, 0.0085, 0.4823], ["Sc", 0.6159, 0.1813, 0.6356], ["O", 0.9009, 0.1471, 0.6929], ["O", 0.2247, 0.0594, 0.2377], ["O", 0.7499, 0.7257, 0.3099], ["O", 0.2239, 0.7315, 0.5186], ["Sc", 0.6592, 0.1235, 0.4488], ["O", 0.4805, 0.2271, 0.6939], ["Sc", 0.8943, 0.1495, 0.6164], ["Ho", 0.2829, 0.8415, 0.592], ["O", 0.6155, 0.8743, 0.3068], ["Ho", 0.3923, 0.4919, 0.758], ["Sc", 0.3238, 0.8381, 0.4572], ["O", 0.5509, 0.1453, 0.3919], ["N", 0.39, 0.4715, 0.5864], ["N", 0.4153, 0.6464, 0.6969], ["N", 0.8292, 0.8276, 0.4086], ["O", 0.2481, 0.904, 0.6772], ["O", 0.4874, 0.5626, 0.3557], ["O", 0.7744, 0.5425, 0.7558], ["O", 0.7281, 0.6914, 0.5708], ["Sc", 0.1465, 0.1178, 0.2958], ["O", 0.598, 0.3326, 0.593], ["Sc", 0.2476, 0.5689, 0.5384], ["N", 0.9042, 0.5721, 0.654], ["Sc", 0.0044, 0.464, 0.6189], ["O", 0.3239, 0.1491, 0.3328], ["N", 0.7056, 0.0035, 0.4017], ["Sc", 0.6056, 0.943, 0.5488], ["Ho", 0.434, 0.6839, 0.3097], ["Ho", 0.5334, 0.6094, 0.5215], ["O", 0.986, 0.1424, 0.3151], ["O", 0.5783, 0.141, 0.2922], ["O", 0.2128, 0.5602, 0.3319], ["O", 0.4797, 0.7535, 0.5699], ["Ho", 0.9357, 0.7276, 0.2851], ["O", 0.2221, 0.3676, 0.3921], ["O", 0.5199, 0.9338, 0.4771], ["Sc", 0.0967, 0.2871, 0.7045], ["N", 0.6388, 0.5658, 0.4569], ["O", 0.7693, 0.3223, 0.7156], ["O", 0.7501, 0.9485, 0.5999], ["O", 0.8186, 0.3507, 0.4499], ["O", 0.3885, 0.6321, 0.4747], ["Ho", 0.1094, 0.8771, 0.7466], ["Sc", 0.8921, 0.8898, 0.583], ["O", 0.7371, 0.5902, 0.2398], ["N", 0.4953, 0.0369, 0.5818], ["N", 0.2896, 0.0528, 0.7777], ["Sc", 0.7572, 0.5352, 0.6008], ["Sc", 0.2003, 0.241, 0.4525], ["O", 0.1054, 0.0783, 0.709], ["Ho", 0.5606, 0.8263, 0.7484], ["Sc", 0.9325, 0.5091, 0.7211], ["O", 0.586, 0.2408, 0.4963], ["O", 0.1796, 0.3671, 0.5067], ["H", 0.1685, 0.9618, 0.2284], ["H", 0.7181, 0.61, 0.2068], ["H", 0.7125, 0.6429, 0.2673], ["H", 0.1724, 0.7824, 0.2314], ["H", 0.6141, 0.1255, 0.8169], ["H", 0.5539, 0.6859, 0.8378], ["H", 0.8015, 0.6083, 0.7824], ["H", 0.3745, 0.9643, 0.9138]]}, "definitions": "The barrier for holes is the channel's valence edge less the insulator's, and that for electrons is the insulator's conduction edge less the channel's. By our own rule, the glass's valence edge passes over one filled level for every 20 anions, which in oxides usually puts it 0.2 to 0.7 eV under the highest, and with nitrogen can put it further. Its conduction edge passes over up to as many empty levels that are spread over fewer than ten atoms.", "run_times": ["r²SCAN and HSE06 on the channel in our DFT code, 2 runs (3 to 12 atoms): 24 to 45 s each on 16 vCPUs (AMD EPYC, Intel Xeon).", "melt, quench and vibrations of the glass with PET-MAD, 6 runs (106 atoms): 2,029 to 2,406 s each on 4 vCPUs (AMD EPYC).", "r²SCAN relaxation of the glass in our DFT code, 6 runs (106 atoms): 216 to 1,196 s each on 16 vCPUs (AMD EPYC, Intel Xeon).", "levels of the glass in our DFT code, once with HSE06 and twice with dielectric-dependent PBE0, 6 runs (106 atoms): 260 to 444 s each on 16 vCPUs (AMD EPYC).", "melt and quench of the film with PET-MAD, 16 runs (139 atoms): 805 to 3,148 s each on 4 vCPUs (AMD EPYC, Intel Xeon).", "relaxation of the sheet on the film with PET-MAD and D3, 16 runs (175 atoms): 411 to 931 s each on 4 vCPUs (AMD EPYC).", "r²SCAN+rVV10 relaxation of the stack in our DFT code, 16 runs (175 atoms): 119 to 485 s each on 16 vCPUs (AMD EPYC, Intel Xeon)."]}